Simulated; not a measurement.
{"formula": "MoFeNiRh", "space_group": "I-4m2", "property": "magnetic moments under pressure", "method": {"name": "r²SCAN, from cells of slightly less and more volume with the shape and atoms relaxed, at 0 K", "program": "dft", "known_error": "In our tests of r²SCAN on three strongly magnetic metals, the net moment's fall with pressure was within 12% of the measured one in two of them, but three times too small in YFe₂, and in 29 crystals whose d ln m/d ln V was 1 or more, another meta-GGA found no magnetic order in half, and typically differed by a factor of two in the rest."}, "notes": ["The remaining notes are on the crystal's structure and ground state.", "r²SCAN puts the magnetic metals Cr, Fe and Co too low in energy beside many of their compounds, so one that has been made can seem unstable, most of all where that element is among its competing phases.", "r²SCAN can give a metal moments that are too large, or that the real one lacks, and can choose the wrong order."], "values": {"log_moment_slope_with_log_volume": 1.05, "hydrostatic_bulk_modulus_GPa": 235}, "structure": {"cell": {"a": 3.703, "c": 7.517}, "sites": [["Mo", "2a", 0, 0, 0], ["Fe", "2b", 0, 0, 0.5], ["Ni", "2c", 0, 0.5, 0.25], ["Rh", "2d", 0, 0.5, 0.75]], "relaxed_in": "r²SCAN", "starting_structure": "a calculated one from the Alexandria database"}, "ground_state": {"method": "r²SCAN", "program": "dft", "energy_above_hull_meV_per_atom": 89, "magnetic_order": "ferromagnetic"}, "notes_on_the_results": {"notes": ["With 2% less and more volume (steps of 0.02 in ln V), and the shape and atoms relaxed, in the same magnetic order, the pressure changes by +4.93 and −4.49 GPa, which is a bulk modulus of 235 GPa. Each 1% of volume changes a by 0.37% and c by 0.26%.", "The integral of the spin density's size, which is 0.99 μB per atom, changes by −2.10% when squeezed and by +2.10% when stretched, so d ln m/d ln V is 1.05. The net moment changes by −0.018 and +0.014 μB per formula unit."]}, "run_times": {"this_property": ["r²SCAN relaxation in a fixed cell, 5 runs (4 atoms, 3,888 k-points, spin-polarised, 1 step): 9 to 22 s each on 16 vCPUs, summing to 82 s."]}}